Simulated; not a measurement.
{"formula": "Na2Mg5(PO4)4", "space_group": "P-1", "property": "band gap", "method": {"name": "HSE06, without phonons or spin–orbit coupling, but for the values that name the coupling", "program": "dft"}, "notes": ["Coordinates of k are in the reciprocal axes of the conventional cell."], "values": {"band_gap_eV": 7.02, "gap_type": "indirect, but nearly direct", "valence_top_at": "zone-boundary point k = (0, 0, 0.5)", "conduction_bottom_at": "Γ", "least_direct_gap_eV": 7.03, "least_direct_gap_at": "Γ", "band_gap_with_spin_orbit_eV": 7.02}, "structure": {"cell": {"a": 5.16, "b": 7.915, "c": 8.103, "alpha": 110.57, "beta": 90.43, "gamma": 101.9}, "sites": [["Na", "2i", 0.4355, 0.9646, 0.704], ["Mg", "1a", 0, 0, 0], ["Mg", "2i", 0.0931, 0.2547, 0.7802], ["Mg", "2i", 0.3631, 0.5924, 0.3277], ["P", "2i", 0.1321, 0.2116, 0.4302], ["P", "2i", 0.3817, 0.6982, 0.9708], ["O", "2i", 0.0679, 0.0289, 0.2667], ["O", "2i", 0.1138, 0.754, 0.4684], ["O", "2i", 0.2426, 0.6736, 0.134], ["O", "2i", 0.2587, 0.8303, 0.9145], ["O", "2i", 0.2661, 0.3693, 0.3768], ["O", "2i", 0.3181, 0.2171, 0.9683], ["O", "2i", 0.328, 0.1844, 0.5627], ["O", "2i", 0.3429, 0.5068, 0.8242]], "relaxed_in": "r²SCAN", "starting_structure": "a measured one from the Crystallography Open Database"}, "ground_state": {"method": "r²SCAN", "program": "dft", "energy_above_hull_meV_per_atom": 0, "band_gap_eV": 5.9, "magnetic_order": "none"}, "notes_on_the_results": {"notes": ["Spin–orbit coupling doesn't change the gap in r²SCAN on this structure, and so is taken not to change HSE06's."], "on_the_method": {"known_error": "In our tests on 19 crystals other than halides to which it gave over 6 eV, HSE06 missed the measured gap, mostly an edge of absorption, by 0.65 eV on average, and was usually too narrow."}}, "run_times": {"this_property": ["HSE06 single point with band energies (27 atoms, 24 k-points, bands at 5 k-points): 32 s on 16 vCPUs (AMD EPYC).", "r²SCAN+SOC single point with band energies (27 atoms, 36 k-points, with a search for the band edges over many further k-points): 23 s on 16 vCPUs (AMD EPYC).", "Together these used 15 vCPU-minutes.", "Of these, the runs added for a study of the band edges with spin–orbit coupling (methods run: r²SCAN+SOC) used 6.1 vCPU-minutes.", "A calculation may also rest on runs that weren't added for it."]}}